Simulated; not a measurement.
{"material": "amorphous Hf₀.₈Y₀.₂O₁.₁₆N₀.₅ on monolayer WSe₂", "family": "amorphous insulators on monolayer channels", "design": {"channel": "WSe2", "host": "Hf", "guest": "Y", "share": 0.2, "nitrogen": 0.3}, "what": "one periodic stack of amorphous Hf₀.₈Y₀.₂O₁.₁₆N₀.₅ and monolayer WSe₂, with two interfaces", "formula": "Hf36W12Y9H8N23O55Se24", "method": "A stack is periodic, with one perfect trigonal prismatic sheet of 12 formula units between the two faces of a film of the insulator. The film was melted and quenched alone by the learned potential PET-MAD, with every mass set to 25 u, and four hydrogens on each face, which extra anions balance (two H₂O in an oxide). Restraints kept it within 21 Å, the anions apart, and each hydrogen on an anion near its face. That potential, with D3's dispersion, laid the sheet on the film and set the stack's height. Then r²SCAN+rVV10 relaxed its atoms for up to about eight steps at Γ, and r²SCAN at one other k-point lined up the sheet and the film's middle by the potentials at their atoms. The insulator's edges are medians over 6 cells of the glass alone, which PET-MAD quenched and r²SCAN relaxed. They are from PBE0 with 1/ε∞ of exact exchange, in one snapshot of PET-MAD's zero-point and 300 K vibrations. The sheet is cut from the 2H crystal, as r²SCAN+rVV10 relaxes that. Its edges are the free sheet's in HSE06, each moved as spin–orbit coupling moves r²SCAN's. The code is our DFT code, but for the crystal, the spin–orbit shifts and the glass's ε∞, which are VASP's.", "check_against_measurements": {"summary": "This method failed its check, against 20 barriers for holes by photoemission on MoS₂ and WS₂ of one or more layers. A change of insulator was 1.31 eV off (root mean square), where 0.5 was allowed and predicting no change gives 1.28. The values were 1.0 eV off, and the worst, one each of TiO₂ and ZnO, 2.5 eV. Three changes of channel on silica were 0.95 eV off, against 0.57. Six conduction edges by internal photoemission were from 0.4 eV too low to 1.4 eV too high. These figures are from before hydrogen was tethered to the anions in the melt. The channel's gap, which the barrier for electrons subtracts, is unchecked, as are the density, the permittivity and the bonds.", "properties": {}}, "caveats": ["The barriers rest on the dipoles of the film's faces, which the potential and the assumed amount of hydrogen set, and the standard errors leave that out. The potential feels no long-range field, and nothing keeps a film unpolarised. So a stack's barriers are for the film's middle, between faces whose own can differ by 2 eV. An insulator that is grown on a sheet may meet it quite differently, and its screening of the sheet's gap isn't included.", "A stack has a gap if r²SCAN gives it over 0.3 eV at its one k-point. The others are averaged in, and the mean is unsound if they are the majority.", "By our own rule, a cell is partly crystallised if its cations' strongest Bragg peak is over half a perfect crystal's. Glassy ones have 0.15 to 0.4 of it, and some lie between.", "The hybrid's gaps of these glasses can miss those of real films by about 2 eV either way. Silica's is 9.9 eV against a measured 8.9 (Afanas'ev and Stesmans, 2000).", "The quick quench leaves defects in some films, such as molecules of water, or silicon with under four anions."], "this_stack": {"electron_barrier_ev": 1.289, "hole_barrier_ev": 1.219, "r2scan_gap_at_one_k_point_ev": 2.078}, "mean_of_all_stacks": {"electron_barrier_ev": 1.687, "hole_barrier_ev": 0.821, "percent_with_a_gap": 100.0}, "partly_crystallised": false, "strongest_bragg_peak_of_the_cations": 0.25, "closest_pair_across_without_hydrogen": {"atoms": "Se–O", "angstrom": 3.0}, "hydrogens_on_no_anion": 0, "oxygens_with_two_or_more_hydrogens": 0, "quench_ps": 13.8, "structure_from_learned_potential": {"lattice_angstrom": [[11.424, 0.0, 0.0], [-5.712, 9.894, 0.0], [0.0, 0.0, 26.048]], "sites_fractional": [["W", 0.1422, 0.6571, 0.0481], ["Se", 0.8101, 0.3253, 0.9847], ["Se", 0.8071, 0.3228, 0.113], ["W", 0.3092, 0.9903, 0.0479], ["Se", 0.9743, 0.6564, 0.9849], ["Se", 0.9767, 0.6575, 0.1128], ["W", 0.1403, 0.1561, 0.0503], ["Se", 0.8063, 0.8205, 0.987], ["Se", 0.8094, 0.8241, 0.1131], ["W", 0.3079, 0.4916, 0.0499], ["Se", 0.9755, 0.158, 0.9864], ["Se", 0.9736, 0.1566, 0.1137], ["W", 0.4746, 0.8235, 0.0473], ["Se", 0.1419, 0.4891, 0.9852], ["Se", 0.1415, 0.4921, 0.1133], ["W", 0.477, 0.3242, 0.0503], ["Se", 0.1412, 0.9918, 0.9851], ["Se", 0.1432, 0.9894, 0.1129], ["W", 0.641, 0.6553, 0.0502], ["Se", 0.3079, 0.3236, 0.9885], ["Se", 0.3084, 0.324, 0.1138], ["W", 0.8087, 0.9908, 0.0493], ["Se", 0.4757, 0.6546, 0.9855], ["Se", 0.4745, 0.6587, 0.1126], ["W", 0.6425, 0.1583, 0.048], ["Se", 0.3076, 0.8232, 0.9829], ["Se", 0.3094, 0.8241, 0.1116], ["W", 0.8087, 0.4902, 0.0493], ["Se", 0.4757, 0.1594, 0.9849], ["Se", 0.4753, 0.155, 0.1125], ["W", 0.976, 0.8232, 0.0492], ["Se", 0.6415, 0.4899, 0.986], ["Se", 0.6431, 0.4904, 0.1142], ["W", 0.9749, 0.3245, 0.0496], ["Se", 0.6442, 0.9913, 0.9838], ["Se", 0.6402, 0.9904, 0.1115], ["O", 0.0024, 0.8746, 0.4785], ["N", 0.4123, 0.789, 0.5772], ["O", 0.4385, 0.6041, 0.297], ["O", 0.4622, 0.4217, 0.52], ["O", 0.3704, 0.4417, 0.7003], ["Hf", 0.9118, 0.4555, 0.5386], ["O", 0.2119, 0.1326, 0.6724], ["Hf", 0.9709, 0.8563, 0.34], ["O", 0.4128, 0.9812, 0.3678], ["O", 0.7146, 0.865, 0.8004], ["O", 0.6426, 0.0329, 0.4295], ["Hf", 0.2643, 0.3217, 0.5066], ["O", 0.8731, 0.2762, 0.4998], ["Hf", 0.2938, 0.404, 0.8443], ["O", 0.9982, 0.7301, 0.3874], ["Hf", 0.5508, 0.4382, 0.6879], ["Hf", 0.125, 0.0838, 0.8501], ["Hf", 0.6299, 0.235, 0.6107], ["N", 0.8794, 0.6249, 0.5399], ["Hf", 0.2114, 0.2659, 0.7252], ["N", 0.4205, 0.1447, 0.6128], ["Hf", 0.6609, 0.5199, 0.5405], ["O", 0.7943, 0.6684, 0.8289], ["Hf", 0.6624, 0.15, 0.4991], ["Hf", 0.0436, 0.7514, 0.587], ["O", 0.2881, 0.7014, 0.3682], ["O", 0.6111, 0.2471, 0.4463], ["Hf", 0.5599, 0.8983, 0.6471], ["N", 0.2475, 0.8696, 0.6427], ["O", 0.6853, 0.9002, 0.7031], ["Hf", 0.6345, 0.6443, 0.7903], ["O", 0.5356, 0.309, 0.3608], ["Hf", 0.1889, 0.7749, 0.7138], ["O", 0.17, 0.9884, 0.3856], ["N", 0.4756, 0.2532, 0.7321], ["O", 0.9691, 0.1007, 0.804], ["O", 0.5233, 0.9401, 0.8368], ["O", 0.9695, 0.0338, 0.3445], ["Hf", 0.9124, 0.6615, 0.458], ["N", 0.5304, 0.0288, 0.7071], ["O", 0.4834, 0.6827, 0.7743], ["O", 0.4335, 0.3544, 0.8839], ["O", 0.214, 0.4384, 0.6018], ["O", 0.6707, 0.8304, 0.6101], ["O", 0.8516, 0.2447, 0.3849], ["O", 0.1877, 0.4361, 0.4807], ["O", 0.7884, 0.8823, 0.4311], ["Hf", 0.0041, 0.3507, 0.4359], ["N", 0.0027, 0.1998, 0.7048], ["Hf", 0.6554, 0.2184, 0.7455], ["O", 0.6009, 0.226, 0.8155], ["N", 0.9969, 0.5293, 0.4634], ["O", 0.337, 0.5785, 0.8759], ["O", 0.449, 0.0186, 0.5003], ["Hf", 0.9314, 0.0045, 0.4921], ["O", 0.1546, 0.254, 0.8854], ["O", 0.2568, 0.8199, 0.4437], ["O", 0.9229, 0.8758, 0.7278], ["O", 0.1499, 0.5777, 0.6864], ["N", 0.3099, 0.2289, 0.4499], ["O", 0.9251, 0.9777, 0.8858], ["O", 0.1692, 0.3896, 0.3753], ["Y", 0.7685, 0.0297, 0.856], ["Hf", 0.4465, 0.2608, 0.8146], ["N", 0.6889, 0.3416, 0.5453], ["Hf", 0.6189, 0.7829, 0.3005], ["N", 0.1147, 0.1613, 0.5524], ["Y", 0.0267, 0.2633, 0.6148], ["Y", 0.2463, 0.0041, 0.4659], ["N", 0.77, 0.7404, 0.3185], ["O", 0.9904, 0.9016, 0.6079], ["Hf", 0.3478, 0.5631, 0.3621], ["O", 0.087, 0.8815, 0.8356], ["Hf", 0.3688, 0.075, 0.6907], ["Hf", 0.9741, 0.2886, 0.7809], ["Y", 0.9169, 0.4876, 0.6823], ["Hf", 0.4594, 0.8614, 0.4173], ["N", 0.6924, 0.9916, 0.3227], ["Hf", 0.2108, 0.8355, 0.3617], ["Hf", 0.3877, 0.9614, 0.575], ["N", 0.1788, 0.4169, 0.779], ["O", 0.4142, 0.7147, 0.674], ["Hf", 0.8633, 0.0106, 0.7388], ["Y", 0.2273, 0.646, 0.4924], ["O", 0.4819, 0.4595, 0.8042], ["Hf", 0.5949, 0.8328, 0.539], ["O", 0.7518, 0.1034, 0.7739], ["Hf", 0.8206, 0.0482, 0.3861], ["O", 0.632, 0.5332, 0.6185], ["Y", 0.1633, 0.1877, 0.3833], ["N", 0.6872, 0.6057, 0.7224], ["O", 0.7627, 0.0044, 0.5173], ["N", 0.4694, 0.7415, 0.4742], ["O", 0.4619, 0.5119, 0.408], ["Hf", 0.2579, 0.6257, 0.6167], ["Hf", 0.5435, 0.8854, 0.7675], ["O", 0.9366, 0.6686, 0.6496], ["N", 0.7032, 0.557, 0.4519], ["Hf", 0.6159, 0.6896, 0.4414], ["Y", 0.7882, 0.7492, 0.6535], ["Hf", 0.3096, 0.5903, 0.737], ["Y", 0.3042, 0.9094, 0.8287], ["N", 0.245, 0.2159, 0.7942], ["N", 0.3153, 0.7643, 0.7661], ["O", 0.5418, 0.7619, 0.3784], ["O", 0.692, 0.3498, 0.6772], ["O", 0.6629, 0.706, 0.5204], ["O", 0.245, 0.9533, 0.7492], ["N", 0.1104, 0.6167, 0.5679], ["Y", 0.6149, 0.173, 0.3692], ["Hf", 0.174, 0.0594, 0.6003], ["O", 0.9013, 0.3564, 0.612], ["Hf", 0.5226, 0.3666, 0.4288], ["N", 0.002, 0.1553, 0.4412], ["N", 0.6275, 0.8251, 0.2241], ["O", 0.319, 0.0924, 0.8585], ["O", 0.1107, 0.8444, 0.3002], ["O", 0.2022, 0.9363, 0.5483], ["O", 0.0085, 0.6605, 0.749], ["N", 0.6086, 0.0559, 0.5865], ["O", 0.8637, 0.3613, 0.751], ["Hf", 0.9483, 0.7701, 0.7852], ["O", 0.9125, 0.2625, 0.858], ["H", 0.7321, 0.0438, 0.2892], ["H", 0.7371, 0.6406, 0.3115], ["H", 0.7043, 0.9008, 0.2044], ["H", 0.551, 0.7711, 0.1992], ["H", 0.3889, 0.6699, 0.864], ["H", 0.3957, 0.2915, 0.912], ["H", 0.9877, 0.2784, 0.8804], ["H", 0.9016, 0.9004, 0.9073]]}, "structure_after_r2scan": {"lattice_angstrom": [[11.424, 0.0, 0.0], [-5.712, 9.894, 0.0], [0.0, 0.0, 26.048]], "sites_fractional": [["W", 0.1228, 0.672, 0.0487], ["Se", 0.7906, 0.3403, 0.985], ["Se", 0.7896, 0.3391, 0.1134], ["W", 0.2902, 0.0059, 0.0489], ["Se", 0.9557, 0.672, 0.9847], ["Se", 0.9574, 0.6732, 0.1132], ["W", 0.1228, 0.1721, 0.0497], ["Se", 0.7863, 0.8355, 0.9865], ["Se", 0.7915, 0.8391, 0.1138], ["W", 0.289, 0.5067, 0.05], ["Se", 0.9565, 0.1723, 0.9857], ["Se", 0.9562, 0.1723, 0.1138], ["W", 0.4571, 0.8393, 0.0487], ["Se", 0.123, 0.5048, 0.9849], ["Se", 0.122, 0.5065, 0.1137], ["W", 0.4575, 0.3397, 0.0504], ["Se", 0.1242, 0.0072, 0.9848], ["Se", 0.1237, 0.0052, 0.1133], ["W", 0.6223, 0.671, 0.0508], ["Se", 0.2902, 0.3408, 0.9875], ["Se", 0.2893, 0.3393, 0.1142], ["W", 0.7901, 0.0054, 0.0496], ["Se", 0.4573, 0.6715, 0.9858], ["Se", 0.4551, 0.6728, 0.1136], ["W", 0.6242, 0.173, 0.0489], ["Se", 0.29, 0.8391, 0.9843], ["Se", 0.2899, 0.8388, 0.1127], ["W", 0.7897, 0.5062, 0.0495], ["Se", 0.4574, 0.1736, 0.9856], ["Se", 0.4569, 0.1712, 0.1135], ["W", 0.9572, 0.8393, 0.0489], ["Se", 0.6225, 0.5059, 0.9858], ["Se", 0.6239, 0.5053, 0.1147], ["W", 0.9564, 0.3393, 0.0495], ["Se", 0.6253, 0.0064, 0.9844], ["Se", 0.623, 0.0061, 0.1129], ["O", 0.0139, 0.8716, 0.4801], ["N", 0.4175, 0.7816, 0.5764], ["O", 0.446, 0.6035, 0.298], ["O", 0.4645, 0.4171, 0.5247], ["O", 0.3799, 0.4367, 0.7007], ["Hf", 0.9188, 0.4516, 0.5387], ["O", 0.2198, 0.1309, 0.6713], ["Hf", 0.9785, 0.8555, 0.3405], ["O", 0.4208, 0.9816, 0.3696], ["O", 0.7158, 0.8593, 0.8006], ["O", 0.6537, 0.0309, 0.4294], ["Hf", 0.2727, 0.3193, 0.5056], ["O", 0.8827, 0.2731, 0.5003], ["Hf", 0.2925, 0.3947, 0.8442], ["O", 0.0042, 0.7277, 0.3879], ["Hf", 0.5596, 0.4349, 0.689], ["Hf", 0.1228, 0.0752, 0.8482], ["Hf", 0.6409, 0.2312, 0.6108], ["N", 0.8853, 0.6204, 0.5416], ["Hf", 0.2171, 0.2625, 0.7243], ["N", 0.4297, 0.141, 0.6127], ["Hf", 0.6666, 0.5151, 0.5408], ["O", 0.7923, 0.6692, 0.8327], ["Hf", 0.6707, 0.1492, 0.4981], ["Hf", 0.0527, 0.7502, 0.5855], ["O", 0.2984, 0.7024, 0.3679], ["O", 0.6206, 0.2448, 0.445], ["Hf", 0.5627, 0.8897, 0.6474], ["N", 0.2598, 0.8654, 0.6418], ["O", 0.6879, 0.8938, 0.7034], ["Hf", 0.6325, 0.6374, 0.7922], ["O", 0.5493, 0.3079, 0.3589], ["Hf", 0.1824, 0.7687, 0.7111], ["O", 0.1762, 0.9858, 0.3862], ["N", 0.4825, 0.2475, 0.733], ["O", 0.9711, 0.0924, 0.8032], ["O", 0.5232, 0.9337, 0.8362], ["O", 0.9794, 0.0347, 0.3439], ["Hf", 0.9211, 0.659, 0.4586], ["N", 0.5366, 0.0251, 0.7072], ["O", 0.4842, 0.6775, 0.7744], ["O", 0.4251, 0.3389, 0.8856], ["O", 0.2121, 0.429, 0.6043], ["O", 0.6776, 0.8254, 0.6108], ["O", 0.8626, 0.2433, 0.3851], ["O", 0.1987, 0.4368, 0.4812], ["O", 0.8008, 0.8781, 0.4303], ["Hf", 0.0136, 0.3491, 0.4361], ["N", 0.0049, 0.1934, 0.7042], ["Hf", 0.6603, 0.2139, 0.747], ["O", 0.6065, 0.2229, 0.8169], ["N", 0.0051, 0.5275, 0.4638], ["O", 0.3341, 0.5688, 0.8752], ["O", 0.459, 0.0143, 0.4994], ["Hf", 0.9456, 0.0047, 0.4939], ["O", 0.1508, 0.2427, 0.8845], ["O", 0.2628, 0.8164, 0.4439], ["O", 0.9268, 0.8701, 0.7271], ["O", 0.1523, 0.5735, 0.6862], ["N", 0.3219, 0.2293, 0.4487], ["O", 0.9225, 0.9688, 0.8877], ["O", 0.1793, 0.3895, 0.376], ["Y", 0.7688, 0.025, 0.8551], ["Hf", 0.4488, 0.2534, 0.8158], ["N", 0.6943, 0.3345, 0.5444], ["Hf", 0.6235, 0.7824, 0.3006], ["N", 0.1206, 0.1556, 0.5503], ["Y", 0.0239, 0.2533, 0.6144], ["Y", 0.2579, 0.0036, 0.4654], ["N", 0.779, 0.7438, 0.3163], ["O", 0.9995, 0.9008, 0.6073], ["Hf", 0.358, 0.5633, 0.3635], ["O", 0.0821, 0.8729, 0.8328], ["Hf", 0.3759, 0.071, 0.6907], ["Hf", 0.9781, 0.2822, 0.7798], ["Y", 0.9191, 0.4828, 0.6831], ["Hf", 0.4683, 0.8611, 0.4175], ["N", 0.6991, 0.9922, 0.3238], ["Hf", 0.2179, 0.8325, 0.3624], ["Hf", 0.3973, 0.9584, 0.5748], ["N", 0.1822, 0.4092, 0.7775], ["O", 0.4187, 0.7045, 0.6732], ["Hf", 0.8659, 0.0041, 0.7384], ["Y", 0.2398, 0.6466, 0.4937], ["O", 0.4837, 0.4525, 0.8072], ["Hf", 0.6033, 0.8295, 0.5392], ["O", 0.7552, 0.0972, 0.7737], ["Hf", 0.8316, 0.046, 0.3868], ["O", 0.6461, 0.5316, 0.6202], ["Y", 0.1725, 0.1863, 0.3825], ["N", 0.6963, 0.601, 0.7255], ["O", 0.7755, 0.0003, 0.5177], ["N", 0.4793, 0.7401, 0.4738], ["O", 0.4741, 0.5108, 0.4078], ["Hf", 0.2623, 0.6188, 0.6171], ["Hf", 0.5451, 0.8801, 0.7674], ["O", 0.9617, 0.6767, 0.6526], ["N", 0.711, 0.5524, 0.4531], ["Hf", 0.6269, 0.6883, 0.441], ["Y", 0.7978, 0.746, 0.6538], ["Hf", 0.3106, 0.5876, 0.737], ["Y", 0.2976, 0.8977, 0.8258], ["N", 0.2482, 0.2111, 0.7935], ["N", 0.3163, 0.7616, 0.763], ["O", 0.5513, 0.7613, 0.3786], ["O", 0.697, 0.3451, 0.6778], ["O", 0.6669, 0.6993, 0.5207], ["O", 0.2447, 0.947, 0.747], ["N", 0.1154, 0.6114, 0.5681], ["Y", 0.6276, 0.1697, 0.3675], ["Hf", 0.1837, 0.0586, 0.5992], ["O", 0.8994, 0.3489, 0.6128], ["Hf", 0.5336, 0.3632, 0.4264], ["N", 0.0121, 0.1534, 0.4413], ["N", 0.6205, 0.8261, 0.2244], ["O", 0.3174, 0.0821, 0.8567], ["O", 0.1169, 0.8409, 0.3011], ["O", 0.2129, 0.9344, 0.548], ["O", 0.0061, 0.6493, 0.751], ["N", 0.6174, 0.0497, 0.5868], ["O", 0.8682, 0.3556, 0.7508], ["Hf", 0.9397, 0.7563, 0.7843], ["O", 0.9165, 0.2552, 0.857], ["H", 0.7409, 0.0426, 0.2902], ["H", 0.7502, 0.6467, 0.3058], ["H", 0.6869, 0.91, 0.205], ["H", 0.5358, 0.7763, 0.2029], ["H", 0.3866, 0.6638, 0.8681], ["H", 0.3828, 0.2698, 0.9115], ["H", 0.9923, 0.2667, 0.8783], ["H", 0.8892, 0.8727, 0.89]]}, "definitions": "The barrier for holes is the channel's valence edge less the insulator's, and that for electrons is the insulator's conduction edge less the channel's. By our own rule, the glass's valence edge passes over one filled level for every 20 anions, which in oxides usually puts it 0.2 to 0.7 eV under the highest, and with nitrogen can put it further. Its conduction edge passes over up to as many empty levels that are spread over fewer than ten atoms.", "run_times": ["r²SCAN and HSE06 on the channel in our DFT code, 2 runs (3 to 12 atoms): 24 to 45 s each on 16 vCPUs (AMD EPYC, Intel Xeon).", "melt, quench and vibrations of the glass with PET-MAD, 6 runs (106 atoms): 1,800 to 2,693 s each on 4 vCPUs (AMD EPYC).", "r²SCAN relaxation of the glass in our DFT code, 6 runs (106 atoms): 135 to 585 s each on 16 vCPUs (AMD EPYC).", "levels of the glass in our DFT code, once with HSE06 and twice with dielectric-dependent PBE0, 6 runs (106 atoms): 565 to 1,145 s each on 16 vCPUs (AMD EPYC).", "melt and quench of the film with PET-MAD, 16 runs (131 atoms): 1,920 to 2,799 s each on 4 vCPUs (AMD EPYC).", "relaxation of the sheet on the film with PET-MAD and D3, 16 runs (167 atoms): 515 to 703 s each on 4 vCPUs (AMD EPYC).", "r²SCAN+rVV10 relaxation of the stack in our DFT code, 16 runs (167 atoms): 125 to 230 s each on 16 vCPUs (AMD EPYC)."]}